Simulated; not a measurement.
{"material": "amorphous As₂₃Se₇₇", "nominal_atomic_percent": {"As": 23.0, "Se": 77.0}, "how_its_cells_were_made": "A learned potential (a NEP) cooled 6 melts of about 100 atoms (starting temperature 1200 K) at 0.7 K/ps, under 0.3 GPa, and another, PET-MAD, annealed them. VASP, in r²SCAN+rVV10 without spin, then relaxed each glass's atoms and volume at 0 K. The melts were cooled under a load, which was chosen to bring six trial glasses near their measured densities. So fast a quench leaves more disorder than a real glass has, and the composition may really crystallise or unmix.", "cell": "Number 2 of 6. One cell's values scatter about the glass's.", "atoms_in_the_cell": {"As": 24, "Se": 79}, "structure": {"method": "A learned potential's quench, last relaxed in r²SCAN+rVV10 by our DFT code.", "cubic_cell_side_angstrom": 14.498, "positions_angstrom": {"As": [[7.56, 7.07, 1.41], [11.86, 8.13, 6.41], [2.69, 13.49, 11.09], [2.33, 14.14, 7.41], [5.45, 14.26, 13.37], [5.22, 10.57, 2.56], [0.62, 6.41, 13.09], [7.59, 2.62, 5.57], [6.29, 2.5, 3.46], [8.83, 10.06, 6.9], [2.53, 3.39, 12.29], [8.77, 4.2, 14.45], [12.41, 12.65, 3.41], [13.92, 14.28, 11.0], [5.31, 5.85, 6.07], [4.82, 5.36, 1.6], [1.83, 10.8, 2.91], [14.04, 1.84, 7.54], [8.0, 10.5, 0.52], [14.19, 8.3, 1.85], [12.51, 4.94, 4.93], [0.78, 0.49, 4.57], [1.76, 10.31, 7.28], [9.8, 0.12, 4.28]], "Se": [[11.79, 10.45, 0.07], [2.09, 6.65, 5.52], [12.31, 10.81, 8.78], [13.26, 7.03, 0.03], [9.38, 13.81, 6.55], [12.09, 9.49, 2.2], [6.06, 1.36, 6.97], [3.54, 12.24, 2.05], [10.29, 7.02, 7.9], [10.64, 1.51, 10.88], [6.44, 0.1, 3.8], [3.02, 14.32, 5.14], [12.79, 13.45, 1.17], [3.47, 7.0, 0.43], [9.24, 5.45, 1.96], [5.9, 7.95, 7.11], [9.65, 12.31, 11.4], [4.5, 3.29, 13.68], [5.7, 9.82, 0.29], [0.12, 11.61, 5.99], [2.46, 9.86, 12.04], [4.68, 6.5, 12.97], [4.11, 1.26, 0.28], [7.32, 12.51, 10.98], [13.47, 7.16, 9.77], [7.79, 12.13, 6.15], [7.2, 9.02, 5.44], [11.71, 2.51, 2.04], [13.78, 5.42, 11.32], [2.08, 5.31, 7.42], [13.28, 12.63, 7.64], [6.74, 13.55, 1.69], [11.2, 7.83, 9.93], [10.75, 3.32, 5.12], [10.9, 3.03, 14.4], [3.2, 5.56, 11.39], [12.76, 3.77, 8.21], [3.86, 11.01, 6.34], [7.44, 1.4, 8.89], [8.58, 14.3, 0.48], [8.68, 8.99, 2.26], [6.52, 3.04, 10.25], [9.81, 5.43, 12.63], [0.62, 2.7, 5.57], [12.95, 12.34, 12.15], [3.04, 4.3, 2.82], [3.17, 1.76, 8.26], [3.5, 9.1, 3.41], [7.9, 6.27, 11.52], [1.2, 0.19, 12.56], [4.63, 0.41, 11.19], [5.93, 6.81, 3.2], [13.74, 10.73, 10.67], [3.64, 11.79, 12.55], [6.76, 10.73, 9.55], [7.68, 5.05, 9.56], [4.26, 3.24, 4.54], [13.15, 4.28, 2.69], [10.75, 8.6, 13.49], [3.58, 9.03, 10.13], [1.14, 2.36, 9.31], [10.51, 13.93, 9.87], [4.1, 12.59, 8.07], [12.71, 1.5, 12.12], [0.62, 13.57, 1.41], [8.6, 9.44, 12.92], [0.82, 4.15, 13.89], [10.81, 10.14, 5.54], [0.99, 9.99, 0.75], [10.02, 12.54, 3.04], [7.52, 4.88, 6.27], [0.8, 8.63, 5.81], [12.19, 0.31, 4.56], [11.25, 6.94, 4.42], [10.67, 3.05, 7.53], [1.14, 1.19, 2.3], [5.8, 8.99, 10.84], [7.48, 1.01, 13.17], [4.32, 5.5, 8.27]]}}, "density": {"method": "The volume that VASP's r²SCAN+rVV10 gave after the learned potential's quench.", "known_error": "It was about 4% under the measured density in 32 chalcogenide glasses and films.", "g_per_cm3": 4.38}, "thermal_conductivity": {"method": "Calculated by the harmonic theory of Allen and Feldman, in r²SCAN+rVV10 without spin, by our plane-wave PAW DFT code. That relaxed the cell's atoms again at its volume, to 0.003 eV/Å, and found its force constants by perturbation theory, at 300 eV and Γ. They were interpolated to 4×4×4 wavevectors, with the long-ranged forces of the Born charges. A mode's diffusivity sums its couplings to the others by the heat flux, and we gave that sum's delta function a Gaussian's standard deviation of 0.35 meV, which is four spacings of the lower half of the modes. The modes have Bose–Einstein statistics, and the structure is frozen at every temperature. Anharmonicity, the long free paths of sound waves, any electrons' heat and a film's interfaces are left out.", "known_error": "It usually reads low, and it failed its check on changes. For about 35 chalcogenide glasses and films at room temperature, it gave a median of about 0.75 of the measured value, and 0.6 to 1.15 for eight in ten. Most bulk selenides read about 0.7, as did Ge₂Sb₂Te₅, the best-measured film, while one laboratory's films and two Te-rich glasses mostly read high. It followed the changes among bulk Ge–Ga–Se glasses, but among like tellurides it did worse than assuming none. Other temperatures are unchecked, and many such glasses soften or crystallise below 600 K.", "at_300_k_w_per_m_k": 0.139, "along_x_y_and_z_at_300_k_w_per_m_k": [0.145, 0.14, 0.133], "by_temperature_w_per_m_k": {"100 K": 0.127, "150 K": 0.134, "200 K": 0.137, "250 K": 0.139, "300 K": 0.139, "400 K": 0.14, "500 K": 0.141, "600 K": 0.141}}, "dielectric_response": {"method": "Perturbation theory in r²SCAN+rVV10 by our DFT code, on one shifted k-point, with the ions' part from the harmonic modes at Γ. One soft mode can dominate that part in a cell.", "known_error": "These weren't checked against measurements, and defect levels in a quenched cell's gap can inflate them. In 99 chalcogenide cells the electronic constant was a median 6% above that of a method in VASP, and the static one 9%.", "electronic_dielectric_constant": 7.78, "static_dielectric_constant": 9.65, "mean_born_charges_e": {"As": 1.51, "Se": -0.46}}, "run_times": ["r²SCAN+rVV10 relaxation, perturbation theory with a field and Allen–Feldman sums in our DFT code (103 atoms): 1,262 s on 16 vCPUs (AMD EPYC)."]}